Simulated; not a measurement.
{"formula": "Pd6BAs2", "space_group": "P2_1/c", "property": "relaxed structure and formation energy", "method": {"name": "r²SCAN", "program": "dft", "known_error": "On compounds other than oxides and halides in our tests, it missed measured formation enthalpies by 0.06 eV per atom and volumes by 1.6% on average. Its competing phases and elements may have used any of our builds. Put on one zero, their energies agreed within 0.13 meV per atom in nine of ten, but about one magnetic run in fifty ended in another state."}, "notes": ["A learned potential took the relaxation's first steps, and DFT finished it. No distortion of lower symmetry was looked for, except any that an order of spins or orbitals brings, so the crystal may be unstable against one.", "The hull is built from a list of measured and predicted phases of these elements, in the same method. Most of those were relaxed by a learned potential and then loosely by DFT, which in a few left the potential's cell as it was.", "In our tests the cohesive energies of 22 transition metals missed by 0.4 eV per atom on average, and a compound carries its elements' errors in proportion.", "The states at the Fermi level are averaged over about 0.1 eV.", "A label such as Pd1 counts that element's sites, in the structure's order.", "Our list of phases has no other structure of this formula, so none was compared."], "structure": {"cell": {"a": 5.495, "b": 6.713, "c": 8.973, "beta": 125.6}, "sites": [["Pd", "4e", 0.1883, 0.0234, 0.2788], ["Pd", "4e", 0.2347, 0.7248, 0.0597], ["Pd", "4e", 0.3619, 0.1669, 0.0451], ["B", "2a", 0, 0, 0], ["As", "4e", 0.2568, 0.0931, 0.7289]], "relaxed_in": "r²SCAN", "before_relaxation": {"source": "a calculated one from the Alexandria database", "space_group": "P2_1/c", "cell": {"a": 5.57, "b": 6.832, "c": 8.971, "beta": 126.13}, "sites": [["Pd", "4e", 0.2012, 0.0203, 0.2856], ["Pd", "4e", 0.2424, 0.7343, 0.0604], ["Pd", "4e", 0.3557, 0.1668, 0.042], ["B", "2a", 0, 0, 0], ["As", "4e", 0.2479, 0.0845, 0.7225]]}}, "values": {"formation_energy_eV_per_atom": -0.261, "energy_above_hull_meV_per_atom": 87, "cohesive_energy_eV_per_atom": 4.32, "band_gap_eV": 0.0, "states_at_fermi_level_per_eV_per_atom": 0.38, "unenhanced_sommerfeld_coefficient_mJ_per_K2_per_mol_of_atoms": 0.9, "density_g_per_cm3": 9.86, "volume_Å3_per_atom": 14.95, "magnetic_order": "none", "dimensions_of_bonding": 3, "is_polar": false, "nearest_neighbours_Å": {"Pd–B": 2.08, "Pd–As": 2.53}, "neighbours": {"Pd1": "1 B at 2.08 Å, 2 As at 2.53 and 2.68 Å and 8 Pd at 2.88 to 3.13 Å [1 more As at 3.19 Å]", "Pd2": "1 B at 2.14 Å, 3 As (2 at 2.58 and 1 at 2.59 Å) and 8 Pd at 2.91 to 3.07 Å", "Pd3": "1 B at 2.11 Å, 3 As (1 at 2.57, 1 at 2.59 and 1 at 2.60 Å) and 9 Pd at 2.88 to 3.13 Å", "B": "6 Pd (2 at 2.08, 2 at 2.11 and 2 at 2.14 Å) [BPd₆ octahedron]", "As": "8 Pd at 2.53 to 2.68 Å"}, "lowest_mixture_of_other_formulas": [{"formula": "Pd5As2", "space_group": "P6_3", "share_of_atoms": 0.751, "formation_energy_eV_per_atom": -0.376, "structure_is_by_analogy": true}, {"formula": "Pd2B", "space_group": "Pnnm", "share_of_atoms": 0.195, "formation_energy_eV_per_atom": -0.277, "structure_is_from": "the Materials Project"}, {"formula": "B6As", "space_group": "R-3m", "share_of_atoms": 0.054, "formation_energy_eV_per_atom": -0.21, "structure_is_from": "the Materials Project"}], "energy_above_that_mixture_meV_per_atom": 87}, "notes_on_the_results": {"notes": ["Through its 2 As, Pd1 shares corners with 14 Pd (Pd–As–Pd 66 to 159°). Through their 3 As, Pd2 and Pd3 each share edges with 2 Pd, and corners with 17 Pd (Pd–As–Pd 66 to 159°). That count leaves out B.", "The formation energy is relative to fcc Pd (ferromagnetic in r²SCAN, unlike the real metal; the moments lower that metal by about 10 meV per Pd atom), α-rhombohedral B and black As (not its usual form).", "No lower state came from starting with parallel spins."]}, "run_times": {"relaxation_and_ground_state": ["The learned potential PET-MAD, first guess at the structure, which DFT may not use (18 atoms): 16 s on 4 vCPUs (AMD EPYC).", "r²SCAN single point (18 atoms, 36 k-points, spin-polarised): 25 s on 4 vCPUs (Intel Xeon).", "r²SCAN single point, 4 runs (18 atoms): from 15 s (120 k-points, light settings) to 31 s (350 k-points) on 16 vCPUs (Intel Xeon), summing to 84 s.", "r²SCAN relaxation, 2 runs (18 atoms): 32 s (144 k-points, 7 steps) and 50 s (350 k-points, 5 steps) on 16 vCPUs (Intel Xeon).", "r²SCAN single point with band energies (18 atoms, 160 k-points, bands at 256 k-points): 55 s on 16 vCPUs (Intel Xeon).", "Together these used 62 vCPU-minutes."]}}